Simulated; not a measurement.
{"formula": "ZrNbSnC", "space_group": "P-3m1", "property": "relaxed structure and formation energy", "method": {"name": "r²SCAN", "program": "dft", "known_error": "On alloys and other crystals with few anions or none in our tests, it missed measured formation enthalpies by 0.05 eV per atom and volumes by 1.5% on average. Its competing phases and elements may have used any of our builds. Put on one zero, their energies agreed within 0.13 meV per atom in nine of ten, but about one magnetic run in fifty ended in another state."}, "notes": ["A learned potential took the relaxation's first steps, and DFT finished it. No distortion of lower symmetry was looked for, except any that an order of spins or orbitals brings, so the crystal may be unstable against one.", "The values with spin–orbit coupling rest on a further run, with no atom moved. All the others leave it out.", "The hull is built from a list of measured and predicted phases of these elements, in the same method. Most of those were relaxed by a learned potential and then loosely by DFT, which in a few left the potential's cell as it was.", "In our tests the cohesive energies of 22 transition metals missed by 0.4 eV per atom on average, and a compound carries its elements' errors in proportion.", "The states at the Fermi level are averaged over about 0.1 eV.", "A label such as C1 counts that element's sites, in the structure's order.", "Our list of phases has no other structure of this formula, so none was compared.", "r²SCAN puts grey tin, the reference for Sn, about 0.1 eV per atom too far below white tin, the metal (against the real difference in Mehl et al., arXiv:2010.07168). So a metal's formation energy can be about 0.1 eV too high for each Sn atom, as our fit to measured intermetallics also finds, with a wide scatter. That changes its energy above the hull only where elemental Sn is a competing phase."], "structure": {"cell": {"a": 3.325, "c": 14.165}, "sites": [["Zr", "2d", "1/3", "2/3", 0.0894], ["Nb", "2d", "1/3", "2/3", 0.4215], ["Sn", "2d", "1/3", "2/3", 0.7398], ["C", "1a", 0, 0, 0], ["C", "1b", 0, 0, 0.5]], "relaxed_in": "r²SCAN", "before_relaxation": {"source": "a calculated one from the Open Quantum Materials Database", "space_group": "P-3m1", "cell": {"a": 3.325, "c": 14.296}, "sites": [["Zr", "2d", "1/3", "2/3", 0.0893], ["Nb", "2d", "1/3", "2/3", 0.4207], ["Sn", "2d", "1/3", "2/3", 0.7401], ["C", "1a", 0, 0, 0], ["C", "1b", 0, 0, 0.5]]}}, "values": {"formation_energy_eV_per_atom": -0.679, "energy_above_hull_meV_per_atom": 4, "cohesive_energy_eV_per_atom": 6.43, "band_gap_eV": 0.0, "states_at_fermi_level_per_eV_per_atom": 0.35, "unenhanced_sommerfeld_coefficient_mJ_per_K2_per_mol_of_atoms": 0.83, "density_g_per_cm3": 7.71, "volume_Å3_per_atom": 16.95, "magnetic_order": "none", "formation_energy_with_spin_orbit_eV_per_atom": -0.68, "band_gap_with_spin_orbit_eV": 0.0, "states_at_fermi_level_with_spin_orbit_per_eV_per_atom": 0.35, "dimensions_of_bonding": 3, "is_polar": false, "nearest_neighbours_Å": {"Nb–C": 2.22, "Zr–C": 2.3, "Nb–Sn": 2.98}, "neighbours": {"Zr": "3 C at 2.30 Å, 3 Sn at 3.09 Å and 9 Zr (3 at 3.18 and 6 at 3.32 Å)", "Nb": "3 C at 2.22 Å, 9 Nb (3 at 2.94 and 6 at 3.32 Å) and 3 Sn at 2.98 Å", "Sn": "3 Nb at 2.98 Å, 3 Zr at 3.09 Å and 6 Sn at 3.32 Å [anticuboctahedron]", "C1": "6 Zr at 2.30 Å [CZr₆ octahedron]", "C2": "6 Nb at 2.22 Å [CNb₆ octahedron, angles 83 to 97°]"}, "lowest_mixture_of_other_formulas": [{"formula": "Zr4Nb2Sn3C3", "space_group": "C2/c", "share_of_atoms": 0.5, "formation_energy_eV_per_atom": -0.75, "structure_is_from": "OQMD"}, {"formula": "Zr2Nb4Sn3C3", "space_group": "C2/c", "share_of_atoms": 0.5, "formation_energy_eV_per_atom": -0.616, "structure_is_from": "OQMD"}], "energy_above_that_mixture_meV_per_atom": 4}, "notes_on_the_results": {"notes": ["Through its 3 C, Zr shares edges with 3 Zr, and corners with 9 Zr (Zr–C–Zr 93 to 180°). Through its 3 C, Nb shares edges with 3 Nb, and corners with 9 Nb (Nb–C–Nb 97 to 180°). That count leaves out Sn.", "The formation energy is relative to ω-Zr (lower in r²SCAN than its usual form), bcc Nb, grey Sn and graphite.", "No lower state came from starting with parallel or opposed spins."]}, "run_times": {"relaxation_and_ground_state": ["The learned potential PET-MAD, first guess at the structure, which DFT may not use (8 atoms): 17 s on 4 vCPUs (AMD EPYC).", "r²SCAN single point, 9 runs: from 8 s (8 atoms, 324 k-points, light settings) to 25 s (16 atoms, 144 k-points, spin-polarised, light settings) on 4 vCPUs (AMD EPYC), summing to 2.1 min.", "r²SCAN single point, 2 runs (16 atoms, spin-polarised, light settings): 16 s (162 k-points) and 17 s (144 k-points) on 16 vCPUs (AMD EPYC).", "r²SCAN relaxation (8 atoms, 288 k-points, 6 steps): 17 s on 4 vCPUs (AMD EPYC).", "r²SCAN single point with band energies (8 atoms, 432 k-points, bands at 182 k-points): 7 s on 16 vCPUs (AMD EPYC).", "r²SCAN single point with density of states (8 atoms, 162 k-points, 1,296-point k-mesh for the density of states): 50 s on 4 vCPUs (Intel Xeon).", "r²SCAN+SOC single point with density of states (8 atoms, 162 k-points, 1,296-point k-mesh for the density of states): 19 s on 16 vCPUs (AMD EPYC).", "Together these used 30 vCPU-minutes."]}}